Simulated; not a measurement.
{"formula": "ZnGaAlO4", "space_group": "Imma", "property": "vacancy", "of": {"defect": "Al vacancy", "charge": 0}, "method": {"name": "r²SCAN supercell, relaxed in a fixed cell", "program": "dft", "known_error": "In 25 pure metals the vacancy's energy was 0.3 eV from the measured one on average and up to 1.1 eV off, and five vacancies other than O's in compounds with a gap were 0.2 to 1.1 eV too low; no alloy or metallic compound was checked, and of magnetic compounds only two oxides, whose O vacancies were 0.3 and 0.9 eV too high."}, "notes": ["It is in a supercell of 84 atoms that repeats every 10.0 Å.", "In the compound the chemical potential of Al is at most its element's, and wherever it is lower, the vacancy costs less by as much.", "Only the neutral defect was calculated, though in a crystal with a gap a charged one may cost less.", "The remaining notes are on the crystal's structure and ground state.", "The gap in r²SCAN is typically 20 to 30% too narrow, by our tests."], "caution": "Some of these results are doubtful; see the notes after them.", "values": {"formation_energy_with_its_atom_put_in_its_element_eV": 12.9, "the_same_with_no_atom_moved_eV": 13.94, "element_as": "fcc Al (space group Fm-3m)", "change_of_net_moment_muB": 3.0}, "structure": {"cell": {"a": 5.76, "b": 5.835, "c": 8.22}, "sites": [["Zn", "4e", 0, 0.25, 0.6266], ["Ga", "4a", 0, 0, 0], ["Al", "4c", 0.25, 0.25, 0.25], ["O", "8h", 0, 0.0309, 0.2414], ["O", "8i", 0.2298, 0.25, 0.0176]], "relaxed_in": "r²SCAN", "starting_structure": "a calculated one from the Alexandria database"}, "ground_state": {"method": "r²SCAN", "program": "dft", "energy_above_hull_meV_per_atom": 8, "magnetic_order": "none"}, "notes_on_the_results": {"notes": ["Relaxing moves the nearest atoms: 6 O by 0.20 Å outwards on average.", "The crystal's gap in r²SCAN is 3.93 eV, and the vacancy leaves 3.0 empty states in it, about 0.4 eV above the valence band. Its filled levels lie up to about 0.2 eV above the valence band.", "Many real oxides, nitrides and halides trap a hole on one or two anions beside a cation's vacancy, and a functional without exact exchange tends to spread it. So such a vacancy's empty levels may lie much deeper in the gap, and nothing here shows that it is a shallow acceptor.", "A learned potential (PET-OMat) gave DFT its first guess. It also pushed the atoms around this vacancy to look for other minima, and the lowest that it reached in that way led DFT to a higher form. Four further starting structures for DFT had a new bond between two of the vacancy's anions. Those gave no clearly lower form. Also relaxed: the same site from a pushed guess, 0.28 eV higher (its largest move is O's 0.87 Å, its shortest new contact is O–O at 1.34 Å and its highest filled level lies about 0.5 eV above the valence band); the same site from a starting structure with bonded anions, 0.38 eV higher (its largest move is O's 0.85 Å, its shortest new contact is O–O at 1.34 Å and its highest filled level lies about 0.5 eV above the valence band); the same site from a starting structure with bonded anions, 1.02 eV higher (its largest move is O's 1.43 Å, its shortest new contact is O–O at 1.47 Å and its highest filled level lies about 0.7 eV above the valence band); the same site from a starting structure with bonded anions, 1.38 eV higher."]}, "run_times": {"this_property": ["The learned potential PET-OMat, relaxations of a supercell with a vacancy (83 atoms, 1 defect position): 82 s on 16 vCPUs (AMD EPYC).", "r²SCAN relaxation in a fixed cell, 13 runs (8 k-points): from 19 s (83 atoms, 4 steps) to 2.0 min (83 atoms, spin-polarised, 7 steps) on 16 vCPUs (AMD EPYC), summing to 12 min.", "r²SCAN single point, 16 runs (83 atoms, spin-polarised): from 23 s to 66 s (both of those: 8 k-points) on 16 vCPUs (AMD EPYC), summing to 11 min.", "r²SCAN single point, 2 runs (14 atoms): 6 s (162 k-points) and 8 s (48 k-points) on 4 vCPUs.", "Together these used 6.7 vCPU-hours.", "Its runs, timed or not, include those on the perfect crystal, but not any shared ones behind its element's energy."]}}